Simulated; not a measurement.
{"material": "amorphous SiO₂/largely crystalline HfO₂ with an oxide layer of 75% Sn and 25% Mo", "family": "dipole layers between amorphous silica and largely crystalline hafnia", "design": {"dopant": "Sn", "codopant": "Mo", "share": 25}, "added_cations_1e14_per_cm2": {"Mo": 1.81, "Sn": 5.44}, "method": "Learned potentials made this structure. NEP89 quenched the two films, and PET-MAD relaxed them, and then, with every mass set to 25 u, melted the middle of the stack at 5000 K, held it at 3200 K for 4.5 ps, cooled it to 1400 K in 9 ps and then to 100 K, and relaxed it. r²SCAN at 500 eV (PAW, Γ point, dipole correction) then relaxed it for up to 12 steps, towards 0.12 eV/Å. Atoms tagged 0 stayed where the potentials put them, and those tagged 2 moved as one body. The undoped stacks' and crystalline oxides' values were calculated beforehand in the DFT code, with the same PAW files. A threshold shift is the vacuum step of a blank, which is the same stack with a layer of HfO₂, less this stack's.", "check_against_measurements": "This method missed its check: for six elements, differences between mean shifts were 0.32 V off, where 0.25 was allowed and predicting no change gives 0.44. That supports a large change's direction, and not its size. The other quantities are unchecked. No measured shift was compared for Mo. No measured shift was compared for Sn.", "limits": "There is no silicon channel, gate metal or fixed charge, and the layer was put at the interface by hand. The potentials have no explicit long-range electrostatics. PET-MAD's energies favour large dipoles more than r²SCAN's do, so it probably exaggerates differences between layers. The slab's free faces can set its gap. The melt's height is fixed by an assumed volume for each oxide, which the added thickness mostly repeats.", "note": "This is one small glass. Its step scatters from glass to glass by 0.6 to 1.2 V, depending on the layer, so only the mean of many is a prediction. A state's shares are as the DFT code divides it among the atoms, and another division would give other shares.", "zero_of_the_shifts": "The blank only adds HfO₂ to HfO₂, which should shift nothing, yet its vacuum step lies 0.26 ± 0.05 V from that of the stack with no layer, for an unknown cause. So the zero of these shifts is unsure by about that much, and those from the blank were mostly more negative than the measured ones. This layer's mean shift is negative from the blank and positive from the stack with no layer, so the calculation doesn't show which way it moves a threshold.", "threshold_shift_of_all_cells_V": {"mean": -0.128, "standard_error": 0.074, "cells": 120, "mean_from_the_stack_with_no_layer": 0.146}, "r2SCAN": {"vacuum_step_hafnia_less_silica_eV": -1.677, "slab_gap_eV": 2.456, "highest_filled_state_shares": {"O": 0.95, "Si": 0.01, "Hf": 0.04, "Sn": 0.0, "Mo": 0.0}, "lowest_empty_state_shares": {"O": 0.4, "Si": 0.01, "Hf": 0.03, "Sn": 0.0, "Mo": 0.56}, "threshold_shift_V": -0.25, "largest_force_left_eV_per_angstrom": 0.113, "dopants": {"Mo": {"effective_coordination_number": 4.08, "oxygen_bond_angstrom": 1.787, "share_of_its_oxygens_on_Si": 0.33, "share_of_its_oxygens_on_Hf": 0.67}, "Sn": {"effective_coordination_number": 4.78, "oxygen_bond_angstrom": 2.009, "share_of_its_oxygens_on_Si": 0.36, "share_of_its_oxygens_on_Hf": 0.5}}, "Si_O_Si_bridges": 40, "oxygens_on_one_Si": 16, "O_O_bonds": 0}, "structure_from_the_learned_potentials": {"cell_angstrom": [10.5, 10.5, 30.0], "elements": "O O O O Si O O Si Si Si O O Si O O O O Si Si O O O O O Si Si O Si O O O O O Si Si Si O Si Si Si Si O O O O O O Si O O O O O O O O O O Si Si Si O O Si O O Si O O O Si O O O O O Hf O O Hf O O O O Hf O O O O O O O Hf O Hf O Hf O O Hf O O Hf Hf Hf Hf O Hf Hf O O Hf O O Hf O O O O O O Hf Hf O Hf O O O O O Hf Hf Hf O O Hf O Hf O O Hf O O O Sn O O O O O Mo O Sn O O Sn Sn Sn O O O Sn O O O O Mo O O O", "tags": "10110100000110001001000101100101011111111000110110010101111011101001000121111222212212211111221112221112111221121212212121112112121222221221122211111111111111111111111111", "positions_angstrom": [[0.464, 7.976, 10.016], [8.428, 9.501, 7.608], [1.01, 2.922, 9.91], [8.222, 2.093, 16.573], [6.46, 1.243, 6.131], [5.32, 3.777, 12.738], [7.334, 5.438, 5.848], [0.918, 10.482, 6.645], [5.293, 10.36, 8.376], [8.407, 6.592, 6.307], [3.147, 2.494, 6.214], [9.486, 5.042, 17.817], [7.697, 8.406, 11.588], [2.041, 4.934, 6.184], [6.105, 4.55, 8.098], [6.341, 0.931, 7.724], [5.143, 0.066, 9.963], [0.314, 2.493, 8.458], [7.405, 8.448, 8.303], [1.709, 10.198, 10.467], [0.814, 1.424, 7.368], [8.409, 8.034, 5.476], [5.873, 8.886, 7.915], [4.692, 5.106, 10.409], [0.693, 5.272, 7.052], [2.529, 10.314, 14.728], [2.838, 10.314, 13.117], [3.574, 0.929, 6.26], [9.287, 2.164, 8.851], [5.274, 2.692, 9.86], [3.861, 0.274, 7.735], [3.178, 8.382, 11.378], [2.281, 0.068, 5.747], [0.603, 9.499, 9.475], [9.349, 1.679, 17.681], [8.571, 5.529, 11.048], [5.667, 6.266, 12.555], [0.472, 6.404, 9.713], [8.999, 1.219, 10.164], [6.06, 2.472, 13.376], [2.099, 9.478, 11.889], [7.872, 6.982, 7.799], [10.147, 10.115, 5.697], [5.003, 0.852, 5.461], [6.261, 8.832, 12.21], [9.916, 0.945, 14.027], [0.218, 3.897, 7.717], [5.862, 1.37, 10.635], [1.046, 3.321, 12.615], [9.927, 5.966, 6.281], [1.153, 6.205, 8.28], [8.33, 6.913, 11.868], [7.592, 0.254, 5.471], [8.689, 9.379, 12.508], [3.555, 4.084, 8.225], [7.413, 1.106, 10.304], [9.306, 4.374, 14.904], [5.652, 1.35, 12.238], [0.744, 3.948, 11.185], [6.264, 4.364, 6.466], [5.693, 4.94, 11.7], [9.748, 10.32, 9.776], [9.411, 5.892, 9.709], [4.898, 4.13, 9.138], [9.559, 1.768, 11.554], [6.743, 2.852, 6.016], [3.355, 4.049, 6.599], [9.603, 4.408, 11.689], [0.94, 9.397, 7.849], [4.732, 4.597, 5.911], [8.635, 9.6, 5.998], [7.584, 8.514, 9.945], [4.57, 9.564, 22.723], [5.83, 7.73, 21.066], [3.642, 9.393, 15.551], [8.355, 4.545, 20.822], [7.487, 2.554, 20.324], [7.339, 0.817, 24.483], [2.041, 9.562, 22.517], [0.799, 2.564, 24.105], [7.339, 7.82, 24.495], [5.8, 3.867, 20.722], [7.338, 4.313, 24.489], [4.896, 4.318, 24.532], [9.458, 9.655, 19.936], [4.895, 7.812, 24.534], [4.574, 2.566, 22.718], [8.262, 6.858, 16.106], [2.093, 10.111, 18.118], [5.87, 1.194, 20.589], [5.569, 2.095, 14.877], [0.672, 0.792, 20.36], [6.044, 2.565, 24.112], [9.817, 9.563, 22.726], [9.596, 5.904, 19.727], [9.029, 7.654, 20.823], [4.498, 2.531, 19.881], [4.897, 0.816, 24.534], [7.29, 6.073, 22.534], [6.042, 9.564, 24.115], [9.275, 0.037, 17.985], [7.206, 6.093, 18.934], [9.596, 2.85, 13.221], [0.794, 6.065, 24.108], [1.346, 2.677, 20.542], [7.914, 8.83, 17.194], [1.043, 9.635, 15.016], [3.456, 7.814, 23.003], [6.038, 6.065, 24.115], [0.547, 4.553, 20.464], [3.268, 7.886, 17.659], [8.703, 7.816, 23.016], [0.766, 8.809, 19.867], [7.288, 9.566, 22.53], [2.571, 5.975, 20.279], [4.573, 6.066, 22.715], [10.151, 4.318, 24.536], [3.173, 4.058, 20.894], [2.092, 7.818, 24.481], [8.449, 0.696, 20.935], [9.819, 6.068, 22.722], [6.315, 5.854, 20.674], [2.415, 9.806, 20.28], [7.461, 9.264, 19.216], [3.459, 4.316, 23.0], [3.021, 7.825, 20.916], [4.275, 1.2, 17.548], [2.046, 2.567, 22.517], [1.132, 6.455, 18.999], [2.092, 4.311, 24.474], [1.064, 8.137, 17.833], [3.461, 0.815, 23.0], [8.707, 4.316, 23.015], [10.152, 0.816, 24.534], [9.821, 2.568, 22.722], [0.797, 9.562, 24.107], [3.238, 1.118, 20.891], [8.709, 0.816, 23.012], [2.092, 0.812, 24.471], [0.69, 9.025, 12.604], [6.154, 9.599, 20.626], [2.043, 6.071, 22.521], [10.15, 7.813, 24.539], [7.294, 2.57, 22.528], [4.528, 9.553, 17.458], [9.533, 7.995, 18.171], [5.981, 7.958, 17.176], [6.148, 2.738, 18.551], [8.929, 9.207, 15.282], [3.281, 7.28, 13.862], [8.532, 5.139, 16.307], [2.535, 2.71, 18.87], [6.22, 1.85, 16.728], [4.236, 5.577, 16.297], [1.265, 5.442, 10.77], [2.197, 1.469, 17.304], [3.097, 7.098, 15.766], [5.567, 6.042, 17.654], [1.176, 7.09, 16.169], [0.321, 2.063, 17.15], [6.419, 10.342, 16.877], [4.606, 7.863, 12.577], [7.643, 2.752, 13.372], [2.469, 1.292, 15.356], [6.823, 4.627, 16.586], [4.441, 9.636, 19.487], [9.941, 9.712, 13.902], [4.485, 5.83, 19.388], [9.035, 2.48, 19.06], [7.164, 4.754, 10.978]]}, "structure_after_r2SCAN": {"cell_angstrom": [10.5, 10.5, 30.0], "elements": "O O O O Si O O Si Si Si O O Si O O O O Si Si O O O O O Si Si O Si O O O O O Si Si Si O Si Si Si Si O O O O O O Si O O O O O O O O O O Si Si Si O O Si O O Si O O O Si O O O O O Hf O O Hf O O O O Hf O O O O O O O Hf O Hf O Hf O O Hf O O Hf Hf Hf Hf O Hf Hf O O Hf O O Hf O O O O O O Hf Hf O Hf O O O O O Hf Hf Hf O O Hf O Hf O O Hf O O O Sn O O O O O Mo O Sn O O Sn Sn Sn O O O Sn O O O O Mo O O O", "tags": "10110100000110001001000101100101011111111000110110010101111011101001000121111222212212211111221112221112111221121212212121112112121222221221122211111111111111111111111111", "positions_angstrom": [[0.443, 7.942, 10.021], [8.428, 9.501, 7.608], [1.065, 2.891, 9.874], [8.674, 1.854, 15.979], [6.46, 1.243, 6.131], [5.458, 3.873, 12.711], [7.334, 5.438, 5.848], [0.918, 10.482, 6.645], [5.293, 10.36, 8.376], [8.407, 6.592, 6.307], [3.147, 2.494, 6.214], [9.816, 4.898, 17.309], [7.889, 8.339, 11.56], [2.041, 4.934, 6.184], [6.105, 4.55, 8.098], [6.341, 0.931, 7.724], [5.151, 0.056, 9.961], [0.314, 2.493, 8.458], [7.405, 8.448, 8.303], [1.815, 10.086, 10.321], [0.814, 1.424, 7.368], [8.409, 8.034, 5.476], [5.873, 8.886, 7.915], [4.722, 5.121, 10.397], [0.693, 5.272, 7.052], [2.938, 10.276, 14.386], [3.031, 10.32, 12.762], [3.574, 0.929, 6.26], [9.287, 2.164, 8.851], [5.282, 2.684, 9.813], [3.861, 0.274, 7.735], [3.565, 8.331, 11.193], [2.281, 0.068, 5.747], [0.606, 9.444, 9.438], [9.819, 1.504, 17.105], [8.654, 5.443, 11.012], [5.865, 6.381, 12.437], [0.489, 6.37, 9.71], [9.011, 1.167, 10.109], [6.194, 2.522, 13.233], [2.393, 9.34, 11.634], [7.872, 6.982, 7.799], [10.147, 10.115, 5.697], [5.003, 0.852, 5.461], [6.589, 8.897, 12.363], [10.438, 0.739, 13.762], [0.218, 3.897, 7.717], [5.885, 1.375, 10.572], [1.153, 3.258, 12.543], [9.927, 5.966, 6.281], [1.153, 6.205, 8.28], [8.495, 6.839, 11.847], [7.592, 0.254, 5.471], [9.055, 9.273, 12.33], [3.555, 4.084, 8.225], [7.431, 1.066, 10.26], [9.643, 4.337, 14.492], [5.683, 1.401, 12.161], [0.801, 3.915, 11.14], [6.264, 4.364, 6.466], [5.777, 5.021, 11.642], [9.772, 10.278, 9.737], [9.451, 5.828, 9.659], [4.898, 4.13, 9.138], [9.638, 1.651, 11.484], [6.743, 2.852, 6.016], [3.355, 4.049, 6.599], [9.663, 4.281, 11.604], [0.94, 9.397, 7.849], [4.732, 4.597, 5.911], [8.635, 9.6, 5.998], [7.619, 8.471, 9.947], [5.002, 9.464, 22.1], [6.228, 7.613, 20.498], [4.33, 9.566, 14.876], [8.784, 4.474, 20.182], [7.942, 2.486, 19.726], [7.771, 0.718, 23.859], [2.473, 9.462, 21.893], [1.231, 2.464, 23.482], [7.771, 7.72, 23.871], [6.212, 3.789, 20.131], [7.771, 4.213, 23.865], [5.328, 4.218, 23.908], [9.896, 9.579, 19.39], [5.327, 7.712, 23.91], [5.006, 2.466, 22.094], [8.495, 6.765, 15.566], [2.675, 10.067, 17.47], [6.308, 1.079, 19.978], [5.72, 2.12, 14.711], [1.136, 0.686, 19.772], [6.476, 2.465, 23.488], [10.249, 9.464, 22.102], [10.095, 5.907, 19.098], [9.508, 7.602, 20.246], [4.931, 2.416, 19.273], [5.329, 0.717, 23.91], [7.722, 5.973, 21.91], [6.474, 9.464, 23.491], [9.792, -0.135, 17.44], [7.547, 6.077, 18.274], [9.762, 2.654, 13.159], [1.226, 5.965, 23.484], [1.757, 2.604, 19.956], [8.189, 8.573, 16.754], [1.579, 9.454, 14.94], [3.888, 7.715, 22.379], [6.47, 5.966, 23.491], [1.005, 4.5, 19.864], [3.425, 7.771, 16.844], [9.135, 7.716, 22.393], [1.202, 8.791, 19.032], [7.721, 9.466, 21.906], [2.919, 5.866, 19.662], [5.005, 5.967, 22.091], [10.583, 4.218, 23.912], [3.583, 3.942, 20.295], [2.524, 7.718, 23.857], [8.912, 0.632, 20.337], [10.251, 5.968, 22.098], [6.741, 5.75, 20.057], [2.843, 9.681, 19.65], [7.884, 9.154, 18.705], [3.891, 4.216, 22.376], [3.376, 7.722, 20.291], [4.75, 1.207, 17.219], [2.478, 2.467, 21.893], [1.511, 6.436, 18.392], [2.524, 4.212, 23.85], [1.319, 8.233, 17.009], [3.893, 0.715, 22.376], [9.139, 4.217, 22.391], [10.584, 0.716, 23.911], [10.254, 2.468, 22.098], [1.229, 9.462, 23.483], [3.682, 1.001, 20.255], [9.141, 0.716, 22.388], [2.524, 0.713, 23.847], [1.108, 8.713, 12.488], [6.513, 9.484, 20.049], [2.475, 5.971, 21.898], [10.582, 7.713, 23.915], [7.726, 2.471, 21.904], [4.827, 9.388, 16.836], [9.87, 7.772, 17.637], [6.203, 7.767, 16.579], [6.69, 2.694, 18.029], [9.456, 8.994, 15.047], [3.438, 7.219, 13.667], [8.823, 5.076, 15.854], [2.93, 2.731, 18.293], [6.668, 1.66, 16.327], [4.415, 5.105, 15.942], [1.299, 5.428, 10.766], [2.676, 1.476, 16.793], [3.106, 6.419, 15.366], [5.868, 5.845, 17.07], [1.219, 6.686, 15.688], [0.764, 1.937, 16.557], [6.798, 10.151, 16.405], [4.864, 8.015, 12.632], [7.789, 2.696, 13.223], [2.869, 1.304, 14.872], [7.122, 4.487, 16.039], [4.846, 9.423, 18.854], [10.367, 9.515, 13.631], [4.847, 5.747, 18.806], [9.487, 2.331, 18.456], [7.218, 4.747, 10.902]]}, "run_times": ["melt and quench of 2 cells with the learned potential PET-MAD, 64 runs (170 atoms): 3,435 to 5,877 s each on 4 vCPUs (AMD EPYC, Intel Xeon).", "r²SCAN relaxation, 128 runs (170 atoms): 149 to 1,060 s each on 16 vCPUs (AMD EPYC, Intel Xeon).", "HSE06 single point, 3 runs (170 atoms): 478 to 799 s each on 16 vCPUs (AMD EPYC, Intel Xeon)."]}